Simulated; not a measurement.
{"formula": "YTiO3", "space_group": "Pnma", "property": "the elastic constants, and the bulk, shear and Young's moduli", "method": {"name": "small strains, starting from the crystal as relaxed in LAK", "program": "VASP 6.6.1", "run_in": "LAK", "as_run": ["VASP strained the relaxed crystal, in LAK."], "in_general": "The cell is strained slightly along each independent direction, its atoms are relaxed, and the elastic constants are read from the stresses, in the ground state's own method and magnetic order. The moduli are Hill's means for a dense polycrystal at 0 K. They say how a perfect crystal gives at first, and nothing of when it yields or breaks. Our DFT code, VASP or ABINIT gives the forces and stresses, and our own scripts fit the constants to them. Outside our DFT code they also relax the atoms, and they correct VASP's stress for its cutoff."}, "notes": ["VASP strained the relaxed crystal, in LAK."], "structure": {"cell": {"a": 5.76, "b": 7.662, "c": 5.361}, "sites": [["Y", "4c", 0.074, 0.25, 0.4774], ["Ti", "4a", 0, 0, 0], ["O", "4c", 0.456, 0.25, 0.623], ["O", "8d", 0.191, 0.5573, 0.6907]], "relaxed_in": "LAK", "starting_structure": "a measured one from the Crystallography Open Database"}, "values": {"bulk_modulus_in_GPa": 187, "shear_modulus_in_GPa": 77, "Young's_modulus_in_GPa": 202}, "notes_on_the_results": {"notes": ["Elastic constants in GPa (atoms relaxed under strains of about 1%, x along a and y in the plane of a and b): C₁₁ = 305, C₁₂ = 155, C₁₃ = 156, C₂₂ = 268, C₂₃ = 107, C₃₃ = 289, C₄₄ = 69.6, C₅₅ = 76.4, C₆₆ = 94.5.", "A polycrystal, by Hill's mean: bulk modulus 187 GPa, shear modulus 76.6 GPa, Young's modulus 202 GPa, Poisson's ratio 0.32."]}, "run_times": {"this_calculation": ["The learned potential PET-OMat, finite-difference Hessian to precondition DFT's relaxation, 7 runs (20 atoms): 10 to 12 s each on 4 vCPUs (AMD EPYC), summing to 73 s.", "VASP, LAK relaxation in a fixed cell for the elastic constants, 7 runs (20 atoms, 880 k-points, spin-polarised): from 79 min (3 steps) to 7.0 h (9 steps) on 32 vCPUs (AMD EPYC), summing to 30 h.", "Together these used 966 vCPU-hours."]}}